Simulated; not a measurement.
{"formula": "HfCuAl5", "space_group": "P4/mmm", "property": "electric field gradients and quadrupole couplings", "method": {"name": "r²SCAN", "program": "dft", "known_error": "In our tests on 74 crystals, 83 quadrupole couplings of various elements lay typically 10% from the measured ones, and within 25% four times in five, though small ones can be far off."}, "notes": ["The gradients are for atoms at rest. Vzz is the tensor's principal value of largest size. A coupling is the size of eQVzz/h, for the isotope's tabulated quadrupole moment Q (Stone, IAEA, INDC(NDS)-0833, 2021). A site's number counts its element's sites in the structure's order.", "Spin–orbit coupling is left out, which can move the gradients at and beside Hf. In our tests it moved some heavy elements' by next to nothing, and Bi's in Bi₂Se₃ by over half."], "caution": "Some of these results are doubtful; see the notes after them.", "structure": {"cell": {"a": 4.135, "c": 6.717}, "sites": [["Hf", "1a", 0, 0, 0], ["Cu", "1b", 0, 0, 0.5], ["Al", "1c", 0.5, 0.5, 0], ["Al", "4i", 0, 0.5, 0.2957]], "relaxed_in": "r²SCAN", "starting_structure": "a calculated one from the Alexandria database"}, "values": {"sites": {"Hf": {"Vzz_1e21_V_per_m2": -3.36, "asymmetry": 0.0, "isotope": "177Hf", "quadrupole_coupling_size_MHz": 274, "highest_NQR_line_MHz": 58.7}, "Cu": {"Vzz_1e21_V_per_m2": 2.01, "asymmetry": 0.0, "Vzz_axis": "along c", "isotope": "63Cu", "quadrupole_coupling_size_MHz": 10.7, "highest_NQR_line_MHz": 5.33}, "Al1": {"Vzz_1e21_V_per_m2": 2.01, "asymmetry": 0.0, "isotope": "27Al", "quadrupole_coupling_size_MHz": 7.12, "highest_NQR_line_MHz": 2.14}, "Al2": {"Vzz_1e21_V_per_m2": 2.83, "asymmetry": 0.08, "isotope": "27Al", "quadrupole_coupling_size_MHz": 10.0, "highest_NQR_line_MHz": 3.01}}}, "ground_state": {"method": "r²SCAN", "program": "dft", "energy_above_hull_meV_per_atom": 90, "magnetic_order": "none"}, "notes_on_the_results": {"notes": ["By Löwdin's projections, Cu's d orbitals hold 9.68 electrons, and dxy + dx²−y² − (dxz + dyz)/2 − dz² is −0.01, with z along the axis of Vzz. These counts move charge from anions to cations, so they compare only between sites with like neighbours, and to about 0.03 electron. A positive imbalance makes Vzz more positive, but uneven p orbitals, which aren't counted, often outweigh it.", "At Hf, Al1 and Al2, a coarser mesh of k-points may change the gradient by up to a quarter, or by 0.04 × 10²¹ V/m² where it is small."]}, "run_times": {"this_property": ["r²SCAN single point with electric field gradients (7 atoms, 3,468 k-points): 9 s on 16 vCPUs (AMD EPYC).", "r²SCAN single point with electric field gradients (7 atoms, 1,620 k-points): 21 s on 4 vCPUs (AMD EPYC).", "r²SCAN single point (7 atoms, 720 k-points): 10 s on 4 vCPUs (AMD EPYC).", "Together these used 4.5 vCPU-minutes."]}}